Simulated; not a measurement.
{"formula": "Rb4Y3UTe8", "space_group": "R-3m", "property": "Bader charges", "method": {"name": "r²SCAN+rVV10, with Bader's analysis of the density", "program": "our DFT code", "known_error": "In our tests on over 100 crystals, our DFT code's and VASP's mean charges of an element differed by 0.01 e in the median, and by about 0.3 e at most, in perchlorates, where our DFT code's match a calculation with all the electrons."}, "notes": ["A Bader charge is not an oxidation state: in a salt it's usually smaller, and in an alloy it also counts how the atoms share the space.", "Our own script averages the atoms' charges, and gives any maximum of the density on a bond between two like atoms of a non-metal or metalloid to those atoms.", "The values leave out spin–orbit coupling.", "The remaining notes are on the crystal's structure and ground state.", "A partly filled 5f shell has several states in r²SCAN, and a calculation can end in one that is up to 0.1 eV per atom above the lowest, with another gap and another ranking of the magnetic orders.", "The ground state's moments on uranium are the spins alone, without the orbital moments that spin–orbit coupling brings. The real moments on uranium, and their order, may be quite different, or they may vanish.", "The ground state's two gaps alone don't show whether spin–orbit coupling has inverted the bands.", "With spin–orbit coupling a gap in r²SCAN+rVV10 is usually too narrow, unless the bands are inverted, so it needn't be nearer the real one than the gap without.", "r²SCAN+rVV10 can choose the wrong magnetic order, or give one to a crystal that really has none."], "caution": "The crystal's structure or ground state is in some doubt; see the notes after the results.", "structure": {"cell": {"a": 9.048, "c": 25.314}, "sites": [["Rb", "3a", 0, 0, 0], ["Rb", "9e", 0.5, 0, 0], ["Y", "9d", 0.5, 0, 0.5], ["U", "3b", 0, 0, 0.5], ["Te", "6c", 0, 0, 0.2338], ["Te", "18h", 0.1634, 0.8366, 0.0986]], "relaxed_in": "r²SCAN+rVV10", "starting_structure": "a calculated one from the Alexandria database"}, "values": {"mean_charges_e": {"Rb": 0.78, "Y": 1.89, "U": 1.72, "Te": -1.31}, "mean_basin_volumes_Å3": {"Rb": 29.7, "Y": 16.8, "U": 24.4, "Te": 50.6}}, "ground_state": {"method": "r²SCAN+rVV10", "program": "our DFT code", "energy_above_hull_meV_per_atom": 2, "magnetic_order": "ferromagnetic", "kind_of_order_is_decided_in_this_method": false}, "notes_on_the_results": {"notes": ["The remaining notes are on the crystal's structure and ground state.", "The magnetic order is undecided, since the lowest states are too close to rank with confidence. The spins lie 9.0 Å or more apart and hardly couple, so they would be paramagnetic at all but the lowest temperatures.", "In r²SCAN+rVV10, a gap as narrow as this crystal's is often half the real one, or less."]}, "run_times": {"this_property": ["Our DFT code, r²SCAN+rVV10 single point with Bader charges (16 atoms, 4×4×4 k-mesh, spin-polarised): 87 s on 16 vCPUs (Intel Xeon)."]}}